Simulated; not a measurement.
{"formula": "LiCrP2S7", "space_group": "C2", "property": "altermagnetism and spin splitting", "method": {"name": "r²SCAN+rVV10", "program": "dft", "known_error": "Its classing of a given order agreed with a second analysis for all 137 antiferromagnets in our tests, so it is as sure as the calculated order and structure."}, "notes": ["The remaining notes are on the crystal's structure and ground state.", "Without a U, the gap in r²SCAN+rVV10 of a compound with moments on an open d shell can be several times too narrow.", "r²SCAN+rVV10 can choose the wrong magnetic order, or give one to a crystal that really has none."], "structure": {"cell": {"a": 8.608, "b": 9.526, "c": 7.935, "beta": 121.54}, "sites": [["Li", "2a", 0, 0, 0], ["Cr", "2b", 0, 0.7129, 0.5], ["P", "4c", 0.1606, 0.0716, 0.4354], ["S", "2b", 0, 0.204, 0.5], ["S", "4c", 0.0257, 0.8933, 0.2937], ["S", "4c", 0.0837, 0.5455, 0.3333], ["S", "4c", 0.1862, 0.1955, 0.2419]], "relaxed_in": "r²SCAN+rVV10", "starting_structure": "a calculated one from the Alexandria database"}, "values": {"is_altermagnet": false, "largest_spin_moment_within_a_sphere_μB": 2.7}, "ground_state": {"method": "r²SCAN+rVV10", "program": "dft", "energy_above_hull_meV_per_atom": 62, "magnetic_order": "antiferromagnetic"}, "notes_on_the_results": {"notes": ["In the calculated order, spins are opposed in all of the Cr–Cr pairs at 6.42 Å and in all at 7.93 Å. The real crystal's pattern can be another.", "It isn't an altermagnet, since a translation takes one spin's atoms to the other's, which makes the two spins' bands the same at every k-point. None of the orders that were searched is one."]}}